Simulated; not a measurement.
{"formula": "RbCdGeP2", "space_group": "P-1", "property": "electric field gradients and quadrupole couplings", "method": {"name": "r²SCAN+rVV10", "program": "dft", "known_error": "In our tests on 74 crystals, 83 quadrupole couplings of various elements lay typically 10% from the measured ones, and within 25% four times in five, though small ones can be far off."}, "notes": ["The gradients are for atoms at rest. Vzz is the tensor's principal value of largest size. A coupling is the size of eQVzz/h, for the isotope's tabulated quadrupole moment Q (Stone, IAEA, INDC(NDS)-0833, 2021). A site's number counts its element's sites in the structure's order.", "The remaining notes are on the crystal's structure and ground state.", "The gap in r²SCAN+rVV10 is typically 20 to 30% too narrow, by our tests."], "caution": "Some of these results are doubtful; see the notes after them.", "values": {"sites": {"Rb1": {"Vzz_1e21_V_per_m2": 3.06, "asymmetry": 0.42, "Vzz_axis": "towards a neighbouring P", "isotope": "87Rb", "quadrupole_coupling_size_MHz": 9.89, "highest_NQR_line_MHz": 5.09}, "Rb2": {"Vzz_1e21_V_per_m2": -2.56, "asymmetry": 0.75, "Vzz_axis": "at 35° to its shortest bond (to P)", "isotope": "87Rb", "quadrupole_coupling_size_MHz": 8.26, "highest_NQR_line_MHz": 4.5}, "Cd1": {"Vzz_1e21_V_per_m2": 22.7, "asymmetry": 0.13}, "Cd2": {"Vzz_1e21_V_per_m2": -9.16, "asymmetry": 0.97}, "Ge1": {"Vzz_1e21_V_per_m2": -4.2, "asymmetry": 0.49, "isotope": "73Ge", "quadrupole_coupling_size_MHz": 19.9, "highest_NQR_line_MHz": 3.26}, "Ge2": {"Vzz_1e21_V_per_m2": 3.33, "asymmetry": 0.99, "isotope": "73Ge", "quadrupole_coupling_size_MHz": 15.8, "highest_NQR_line_MHz": 2.41}, "P1": {"Vzz_1e21_V_per_m2": -6.19, "asymmetry": 0.76}, "P2": {"Vzz_1e21_V_per_m2": 6.17, "asymmetry": 0.1}, "P3": {"Vzz_1e21_V_per_m2": 6.67, "asymmetry": 0.84}, "P4": {"Vzz_1e21_V_per_m2": 4.38, "asymmetry": 0.42}}}, "structure": {"cell": {"a": 8.13, "b": 8.309, "c": 8.505, "alpha": 70.54, "beta": 75.58, "gamma": 73.44}, "sites": [["Rb", "2i", 0.0473, 0.2335, 0.1798], ["Rb", "2i", 0.0575, 0.1957, 0.6909], ["Cd", "2i", 0.4664, 0.8183, 0.6697], ["Cd", "2i", 0.4939, 0.8997, 0.1908], ["Ge", "2i", 0.3438, 0.5509, 0.5257], ["Ge", "2i", 0.457, 0.5883, 0.1001], ["P", "2i", 0.2687, 0.4479, 0.3308], ["P", "2i", 0.2683, 0.8591, 0.4639], ["P", "2i", 0.287, 0.4056, 0.8144], ["P", "2i", 0.3102, 0.8695, 0.9637]], "relaxed_in": "r²SCAN+rVV10", "starting_structure": "a guess, made by putting other elements into another crystal's structure, and relaxing or resizing it with learned potentials"}, "ground_state": {"method": "r²SCAN+rVV10", "program": "dft", "energy_above_hull_meV_per_atom": 0, "magnetic_order": "none"}, "notes_on_the_results": {"notes": ["Where the asymmetry is near 1, Vzz's sign and axis say little."]}, "run_times": {"this_property": ["r²SCAN+rVV10 single point with electric field gradients (20 atoms, 80 k-points): 24 s on 16 vCPUs (Intel Xeon)."]}}